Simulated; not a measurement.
{"formula": "TaMn4Zn", "space_group": "F-43m", "property": "optical response and colour of a metal", "method": {"name": "r²SCAN", "program": "dft", "known_error": "In our tests on 21 metals, its reflectance near 633 nm missed the measured one by 4 percentage points in the median, but by 19 to 28 in copper, TiN and AuAl₂, and in an earlier test by 38 in VN."}, "notes": ["The spectrum is that of independent particles, without local fields or spin–orbit coupling. The free electrons' damping isn't calculated, but taken as 0.1 eV. The transitions between bands are smeared by 0.1 eV, and their lifetimes, which would smooth peaks and dips, are left out.", "A reflectance is a flat surface's at normal incidence, and the colour is that of its mirror reflection in daylight. They and ε are means over polarisations. The film is free-standing and has that mean ε, and the sunlight is AM1.5G. The sphere is far smaller than the wavelength, and a value for a range is a mean over photon energy.", "These are the figures of the magnetic order that is given, and can change much with that order. The plasma energy and colour can be far off if the moments are false. Its magnetic order, with its orbitals, has less symmetry than the structure, and so adds to any difference between polarisations. Domains, or warmth, would average that part out.", "The lowest plasmon is taken as the first energy at which ε₁ rises through zero with an ε₂ under 2, or under 5 if that zero is sharp. The strongest peak of energy loss can lie far higher. Over 8 eV ε₁ often grazes zero, so the plasmon can be many eV wide, and another zero could have counted. Its energy hasn't been tested against measurement.", "The remaining notes are on the crystal's structure and ground state.", "r²SCAN can give a metal moments that are too large, or that the real one lacks, and can choose the wrong order."], "caution": "The crystal's structure or ground state is in some doubt; see the notes after the results.", "values": {"unscreened_plasma_energy_of_free_electrons_eV": 2.46, "polarisation_of_plasmon_and_onset": "in the direction in which the crystal conducts best", "lowest_plasmon_eV": 16.64, "interband_onset_eV": null, "reflectance_percent": {"450 nm": 58, "550 nm": 63, "633 nm": 65, "650 nm": 65}, "permittivity_at_633_nm": {"ε1": -6.5, "ε2": 35}, "interband_ε2": {"0.5 eV": 79, "0.75 eV": 56, "1 eV": 53, "1.25 eV": 54, "1.5 eV": 43, "2 eV": 33, "3 eV": 18, "5 eV": 9.8}, "plasmonic_quality_−ε1/ε2_at_633_nm": 0.19, "colour_CIELAB": {"L*": 83, "a*": 1, "b*": 5, "C*": 5}, "sunlight_absorbed_by_an_opaque_piece_percent": 37, "daylight_through_a_10_nm_film_percent": 16, "width_of_hyperbolic_range_eV": null, "absorption_of_a_small_sphere_in_water_um2_per_um3": {"400 to 700 nm": 12, "700 to 1350 nm": 3.0}, "mean_interband_ε2_from_800_to_2500_nm": 55}, "structure": {"cell": {"a": 6.84}, "sites": [["Ta", "4a", 0, 0, 0], ["Mn", "16e", 0.6236, 0.6236, 0.6236], ["Zn", "4c", 0.25, 0.25, 0.25]], "relaxed_in": "r²SCAN", "starting_structure": "a calculated one from the Alexandria database"}, "ground_state": {"method": "r²SCAN", "program": "dft", "energy_above_hull_meV_per_atom": 152, "magnetic_order": "antiferromagnetic"}, "notes_on_the_results": {"notes": ["The free electrons' plasma energy is 2.46 eV (2.7 at 17° from b, 2.7 at 17° from a and 1.8 along c). The plasmon is given for light polarised in the direction in which the crystal conducts best. That polarisation's ε₁ first rises through zero at 0.29 eV, but with an ε₂ of 114 that is too damped to count as a plasmon. The lowest zero that is sharp, or has little loss, is the plasmon at 16.64 eV.", "For light polarised in the direction in which the crystal conducts best, the ε₂ of the transitions between bands is already over 1 at 0.3 eV, the lowest energy that is looked at, so no onset is given. A clear window, in which it stays under 1 just above the plasmon, is looked for only where the plasmon lies under 5 eV.", "The absorption of a small sphere of it in water has no strong, clear peak between 0.5 and 5 eV, but rises to 54 μm² per μm³ by 5 eV. The sphere's plasmon needs ε₁ near −3.5 and a small ε₂.", "From 1.76 eV to 1.81 eV, ε₁ is negative for one polarisation and positive for another. But to count as hyperbolic it has to be larger in size than ε₂ in both, and no such range is 0.05 eV wide. Within that stretch it comes nearest at 1.78 eV, where ε is −0.96 + 40i along a and 1.0 + 39i along c.", "The order of its spins splits polarisations that the structure makes alike, so its contrast between polarisations and any hyperbolic range may owe something to that order, and aren't given as values.", "The remaining notes are on the crystal's structure and ground state.", "In its magnetic order, a distortion strains the crystal by up to 0.7% and shifts atoms by up to 0.03 Å, which is averaged out in the structure that is given."]}, "run_times": {"this_property": ["r²SCAN single point with independent-particle optics (12 atoms, 490 k-points, 245-point k-mesh for the optics, 188 bands, k·p interpolation between the k-points, spin-polarised): 75 s on 16 vCPUs (AMD EPYC)."]}}